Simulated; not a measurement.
{"step": "Al(hfac)* → Al* + hfac*", "abbreviations": {"hfac": "hexafluoroacetylacetonate, C5HO2F6"}, "face": "θ-CuAl₂(101)", "about": "Part of a network of reactions for the thermal atomic layer deposition of CuAl2 on itself. The slab was cut from the crystal at rev-vdW-DF2's lattice (a = 6.044, c = 4.870 Å), and is 6.3 Å thick, with its lowest 42% of atoms held and Al and Cu outermost. In rev-vdW-DF2 its surface energy is 20% above that of the lowest face that was tried, (001), at chemical potentials midway between those of the film's equilibria with its two neighbouring solids. In rev-vdW-DF2's tests of this slab with Cl, CO and an adatom, a finer k-mesh than the energies' moved an energy of adsorption by up to 0.03 eV (2.5%), a wider cell (where the site was the same) by 0.01 eV (1.1%), and more held layers by 0.11 eV (10.4%), where the percentages are of those energies' mean size. By rev-vdW-DF2's static energies this ending would take up more Al even at the film's Al-poor limit, so a lone fragment here binds to a face that would probably be partly covered. The film is taken to be this form of the crystal, though it may grow in another, or be amorphous.", "method": "Plane-wave PAW DFT in our DFT code. rev-vdW-DF2 made the structures and vibrations, from starts that learned potentials proposed, and r²SCAN+rVV10, optB88-vdW and RPBE are single points on those structures. optB88-vdW is close kin to rev-vdW-DF2, so their agreement shows little, and RPBE has no dispersion, so it binds large fragments too weakly. A star marks what is adsorbed. Each fragment is alone in its cell on a clean face, where a film that grows is crowded and rough. Energies are electronic, with no zero-point energy unless they say so. The slab is Al64Cu32, with its lowest 40 atoms held, in a cell of 1.88 nm² by 25 Å, with a dipole correction. Its k-mesh is 2×2 shifted for structures and 2×2 shifted for energies, which are extrapolated from a Gaussian smearing of 0.2 eV. Each energy had a search for lower electronic states. rev-vdW-DF2's also tested for a magnet, and the other methods have spin only where it found one. Wavenumbers are with the slab held still, so by the reduced mass the stretch of a bond to one of its atoms is too low, by up to about half where that atom is much the lighter. Reactants and products are each at their lowest found, and apart, from runs that aren't among those timed here. Atoms count as bonded within 1.22 times the sum of their covalent radii plus 0.1 Å, and hollows of different stacking aren't told apart.", "search": "The learned potential PET-MAD began 32 scans, and refined the lowest, which it also tried at 24 other places. Another learned potential climbed from 32 copies of the lowest tops. DFT tried 2 of the lowest paths, and a lower one may exist. Moves between sites and conformers are taken to be faster than the step. One calculator jumped between all these structures, which is the likely cause of any warning on its trajectory's energy.", "known_errors": ["Against 15 barriers of small molecules on Ru, Rh, Ir and NiAl, derived from measurements (three are those of functionals that match molecular beams, one of them RPBE), the mean absolute error was 0.41 eV (46% of the mean size) in rev-vdW-DF2, 0.50 (55%) in r²SCAN+rVV10, 0.35 (39%) in optB88-vdW and 0.16 (18%) in RPBE. On average rev-vdW-DF2 put the 7 from the gas 0.56 eV (77%) too low, the 5 splittings on the surface 0.29 eV (31%) too low and the 3 recombinations 0.28 eV (22%) too high. In rev-vdW-DF2, 29 differences between them of over 0.2 eV (0.87 on average) were 58% off, and 86% had the right sign. So rev-vdW-DF2 missed our pass mark (0.2 eV and 25%, with differences under 50% off and 85% right in sign). RPBE met it. Trends between faces are barely tested. No measured case had a halogen, a precursor or a large ligand, or was on Mo or a silicide.", "In all 26 whole reactions that were checked against tabulated enthalpies (of metal halides, carbonyls and RuO₄), all four methods put the way from the gaseous precursor to the film too far uphill, by a mean 1.6 to 1.9 eV a molecule (47% to 57% of the mean size). Their spread doesn't show this error, and how it's shared among the steps is unknown.", "A random 162 steps were searched again on PET-MAD alone, about three times as hard and from another seed. In rev-vdW-DF2 its top was over 0.1 eV lower (about 14% of a typical barrier) in 24, and that much higher in 11. Only 10 of the lower ones were converged saddles that lead to the products, and those were at most 0.5 eV lower.", "As a test of the program alone, VASP made r²SCAN+rVV10 single points on the same structures for 1099 steps of smaller fragments without spin. Its barriers differed from our DFT code's by a mean 0.004 eV (0.6% of their mean size), and by at most 0.03."], "outcome": "The top is a saddle that was converged on DFT's forces, with a negative curvature along its mode. DFT relaxations from its two sides gave the structures before and after it. Those could stop at 0.05 eV/Å, so either may be a shelf and no true minimum.", "top_above_the_reactants_eV": {"rev-vdW-DF2": 1.3, "r²SCAN+rVV10": 1.4, "optB88-vdW": 1.31, "RPBE": 1.0, "range": "0.40 eV, 32% of their mean size (0.10 eV without RPBE)"}, "reaction_energy_eV": {"rev-vdW-DF2": 0.46, "r²SCAN+rVV10": 0.42, "optB88-vdW": 0.48, "RPBE": 0.91, "range": "0.49 eV, 86% of their mean size (0.06 eV without RPBE)", "signs": "agree"}, "rates": {"about": "By transition-state theory, at kT/h over the highest in free energy of the top and the two sides, with no tunnelling, diffusion or count of equivalent paths. Where two fragments meet, a constant is per site, and is to be multiplied by both coverages. The adsorbate's atoms vibrate harmonically on a rigid slab, with imaginary modes and those under 50 cm⁻¹ raised to that, which understates the entropy of what is loosely bound.", "°C": [200, 300, 400], "forward": {"rev-vdW-DF2_zero_point_change_to_the_top_eV": -0.05, "rev-vdW-DF2_prefactor_over_the_top_at_300_°C_per_s": "3.8e+13", "log10_rate_constant_per_s": {"rev-vdW-DF2": [0.2, 2.6, 4.3], "r²SCAN+rVV10": [-0.9, 1.7, 3.5], "optB88-vdW": [0.1, 2.5, 4.2], "RPBE": [3.2, 4.9, 6.2], "range": [4.1, 3.2, 2.7], "range_without_RPBE": [1.1, 0.9, 0.8]}}, "backward": {"rev-vdW-DF2_zero_point_change_to_the_top_eV": -0.02, "rev-vdW-DF2_prefactor_over_the_top_at_300_°C_per_s": "9.8e+13", "log10_rate_constant_per_s": {"rev-vdW-DF2": [5.2, 6.8, 7.9], "r²SCAN+rVV10": [3.7, 5.6, 6.9], "optB88-vdW": [5.3, 6.9, 8.0], "RPBE": [13.0, 13.1, 13.1], "range": [9.3, 7.5, 6.2], "range_without_RPBE": [1.6, 1.3, 1.1]}}}, "in_rev-vdW-DF2": {"apart": {"Al(hfac)*": "Al to 2 Al and 1 Cu; C to 1 Cu; O to 1 Al", "Al*": "Al to 5 Al and 1 Cu", "hfac*": "O to 1 Al; C to 1 Cu; C to 1 Al; O to 2 Al; F to 1 Al"}, "along_the_path": {"before": {"eV_against_the_top_on_the_structures_mesh": -0.02, "parting_Al1–O7_Å": 2.0, "bonded": "Al to 5 Al and 1 Cu; O to 1 Al (×2)"}, "top": {"eV_against_the_top_on_the_structures_mesh": 0.0, "parting_Al1–O7_Å": 2.29, "bonded": "Al to 5 Al and 1 Cu; O to 1 Al (×2)"}, "after": {"eV_against_the_top_on_the_structures_mesh": -0.57, "parting_Al1–O7_Å": 4.52, "bonded": "Al to 5 Al and 1 Cu; O to 1 Al (×2)"}}, "at_the_top": {"bonds_to_the_slab_Å": {"Al1–Cu(s)": [2.53], "Al1–Al(s)": [2.7, 2.79, 2.82, 2.83, 2.98], "O2–Al(s)": [1.78], "O7–Al(s)": [1.89]}, "own_bonds_Å": {"O2–C3": 1.32, "C3–C4": 1.39, "C4–C6": 1.39, "Al1–O7": 2.29, "C6–O7": 1.33, "C6–C8": 1.51, "C8–F9": 1.34, "C8–F10": 1.36, "C8–F11": 1.38, "C3–C12": 1.51, "C12–F13": 1.36, "C12–F14": 1.35, "C12–F15": 1.37}, "bader_charge_e": -1.22, "bader_charges_e": {"Al1": 0.56, "O2": -1.37, "C3": 0.65, "C4": 0.01, "C6": 0.62, "O7": -1.41, "C8": 1.7, "F9": -0.63, "F10": -0.63, "F11": -0.63, "C12": 1.72, "F13": -0.62, "F14": -0.63, "F15": -0.63}, "work_function_eV": {"clean": 4.58, "with_it": 4.78}, "d_band_centre_of_the_bonded_atoms_when_clean_eV": -3.3, "moment_of_the_cell_μB": 0.61, "largest_move_of_a_slab_atom_Å": 0.41, "wavenumbers_cm-1": "66i 19 24 34 40 50 63 82 101 126 166 174 187 217 227 250 276 305 313 330 450 466 476 497 555 599 612 625 644 703 786 853 874 979 1014 1033 1095 1098 1116 1201 1222 1351 1389 1528 3123", "structure_Å": "Al1 0.00 0.00 0.83; O2 2.52 -4.11 1.36; C3 2.11 -4.16 2.62; C4 1.00 -3.55 3.20; H5 0.88 -3.78 4.25; C6 0.03 -2.69 2.68; O7 -0.08 -2.21 1.45; C8 -1.01 -2.11 3.60; F9 -0.93 -2.55 4.87; F10 -2.27 -2.36 3.16; F11 -0.89 -0.74 3.65; C12 2.99 -5.06 3.46; F13 4.30 -4.72 3.33; F14 2.69 -5.04 4.77; F15 2.90 -6.37 3.05; Al(s) 0.41 0.17 -1.95; Al(s) -0.47 2.52 -0.69; Al(s) -0.02 -2.54 -0.41; Cu(s) 2.06 -0.89 -0.34; Al(s) 2.12 1.60 -0.02; Al(s) -2.56 -0.08 0.00; Al(s) 2.85 -3.16 -0.10"}}, "notes": ["Whatever has over nine atoms other than H is in a wider cell than the rest. Each energy is taken against its own cell's clean slab."], "notes_on_the_results": {"doubts": ["hfac* moves an atom of the slab by 0.81 Å, so it doesn't simply lie on the face as that was cut."]}, "run_times": ["a search for a fragment's poses with the learned potential PET-MAD (111 atoms): 1,374 s on 16 vCPUs (AMD EPYC).", "a search for a step's saddles with the learned potential PET-MAD (111 atoms): 1,981 s on 16 vCPUs (Intel Xeon).", "rev-vdW-DF2 search for a saddle and its ends in our DFT code, with the learned potential PET-MAD choosing the steps, 2 runs (111 atoms): 269 to 3,922 s each on 16 vCPUs (AMD EPYC, Intel Xeon).", "rev-vdW-DF2 relaxation of a slab in our DFT code (96 atoms): 142 s on 16 vCPUs (Intel Xeon).", "rev-vdW-DF2 single point on a slab in our DFT code, with a search for lower electronic states, 3 runs (96 to 111 atoms): 40 to 968 s each on 16 vCPUs (Intel Xeon).", "r²SCAN+rVV10 single point on a slab in our DFT code, with a search for lower electronic states, 2 runs (96 to 111 atoms): 136 to 214 s each on 16 vCPUs (AMD EPYC, Intel Xeon).", "optB88-vdW single point on a slab in our DFT code, with a search for lower electronic states, 2 runs (96 to 111 atoms): 31 to 439 s each on 16 vCPUs (AMD EPYC, Intel Xeon).", "RPBE single point on a slab in our DFT code, with a search for lower electronic states, 2 runs (96 to 111 atoms): 27 to 269 s each on 16 vCPUs (AMD EPYC, Intel Xeon).", "searches for saddles and their ends with a learned potential, and not DFT (111 atoms): 26 s on one shared H100.", "rev-vdW-DF2 force constants of an adsorbate by finite differences in our DFT code, 3 runs (111 atoms): 583 to 2,202 s each on 16 vCPUs (AMD EPYC, Intel Xeon)."]}